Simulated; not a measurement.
{"formula": "LiSr3MoO6", "space_group": "C2/c", "property": "electric field gradients and quadrupole couplings", "method": {"name": "r²SCAN+U (U = 2.7 eV on Mo)", "program": "dft", "known_error": "In our tests on 74 crystals, none a known magnet or with a U, 83 quadrupole couplings lay typically 10% from the measured ones, but small ones can be far off, and in four salts with nearly degenerate d orbitals Fe's Mössbauer splittings were mostly 1.6 to 3 times too large."}, "notes": ["The gradients are for atoms at rest. Vzz is the tensor's principal value of largest size. A coupling is the size of eQVzz/h, for the isotope's tabulated quadrupole moment Q (Stone, IAEA, INDC(NDS)-0833, 2021). A site's number counts its element's sites in the structure's order.", "The gradients are those of the magnetic state, whose order, uneven filling of the orbitals or slight distortion can give a site a gradient or an asymmetry that the structure's symmetry forbids. Where it makes a site's atoms differ, the largest is given. An NQR line leaves out the hyperfine field of that order, which would split it.", "The remaining notes are on the crystal's structure and ground state.", "The gap in r²SCAN+U may be too narrow, but a U on Mo or W can also open a gap in a crystal that is really a metal.", "r²SCAN+U can choose the wrong magnetic order, or give one to a crystal that really has none.", "A U can give moments to a compound with one d electron that really has none, as it does the metal SrVO₃, and VO₂, whose ions really pair.", "With a U, an order of the d orbitals can distort a crystal far more than it really does."], "caution": "Some of these results are doubtful; see the notes after them.", "values": {"sites": {"Li": {"Vzz_1e21_V_per_m2": 0.125, "asymmetry": 0.6, "Vzz_axis": "at 77° to its shortest bond (to O)", "isotope": "7Li", "quadrupole_coupling_size_MHz": 0.121, "highest_NQR_line_MHz": 0.064}, "Sr1": {"Vzz_1e21_V_per_m2": 4.72, "asymmetry": 0.69, "isotope": "87Sr", "quadrupole_coupling_size_MHz": 34.8, "highest_NQR_line_MHz": 5.57}, "Sr2": {"Vzz_1e21_V_per_m2": -4.49, "asymmetry": 0.93, "isotope": "87Sr", "quadrupole_coupling_size_MHz": 33.1, "highest_NQR_line_MHz": 5.12}, "Mo": {"Vzz_1e21_V_per_m2": 6.11, "asymmetry": 0.28, "isotope": "95Mo", "quadrupole_coupling_size_MHz": 3.25, "highest_NQR_line_MHz": 0.961}, "O1": {"Vzz_1e21_V_per_m2": -2.01, "asymmetry": 1.0, "isotope": "17O", "quadrupole_coupling_size_MHz": 1.25, "highest_NQR_line_MHz": 0.33}, "O2": {"Vzz_1e21_V_per_m2": -2.46, "asymmetry": 0.6, "isotope": "17O", "quadrupole_coupling_size_MHz": 1.52, "highest_NQR_line_MHz": 0.43}, "O3": {"Vzz_1e21_V_per_m2": -0.73, "asymmetry": 0.72, "isotope": "17O", "quadrupole_coupling_size_MHz": 0.455, "highest_NQR_line_MHz": 0.126}}}, "structure": {"cell": {"a": 9.443, "b": 9.795, "c": 6.598, "beta": 93.95}, "sites": [["Li", "4e", 0, 0.7389, 0.25], ["Sr", "4e", 0, 0.3945, 0.25], ["Sr", "8f", 0.1748, 0.0699, 0.3941], ["Mo", "4c", 0.25, 0.25, 0], ["O", "8f", 0.0654, 0.1526, 0.0398], ["O", "8f", 0.1363, 0.4164, 0.9124], ["O", "8f", 0.2388, 0.1889, 0.7237]], "relaxed_in": "r²SCAN+U (U = 2.7 eV on Mo)", "starting_structure": "a guess, made by putting other elements into another crystal's structure, and relaxing or resizing it with learned potentials"}, "ground_state": {"method": "r²SCAN+U", "program": "dft", "energy_above_hull_meV_per_atom": 0, "magnetic_order": "ferromagnetic"}, "notes_on_the_results": {"notes": ["Where the asymmetry is near 1, Vzz's sign and axis say little.", "The remaining notes are on the crystal's structure and ground state.", "The crystal's relaxation began in space group R-3c with 22 atoms in the primitive cell, and didn't keep that symmetry.", "The electrons with a U may settle in several states, and this is the lowest that a search found in this cell."]}, "run_times": {"this_property": ["r²SCAN+U single point with electric field gradients (22 atoms, 128 k-points, spin-polarised): 47 s on 16 vCPUs (Intel Xeon)."]}}